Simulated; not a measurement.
{"reaction": "[B(OH)₄]⁻ + H₂O₂ ⇌ [B(HO₂)(OH)₃]⁻ + H₂O", "what": "Exchange of hydroxide, oxide or water for H₂O₂, to give B(III) with 1 × peroxide, at a net charge of −1", "ligand": {"name": "peroxide", "as_a_neutral_molecule": "H₂O₂", "SMILES_without_its_movable_protons,_and_with_its_donors_numbered": "[O-:1][O-:2]"}, "about": "An equilibrium in water at 25 °C and infinite dilution, of the sort that decides what wet etches, cleans and polishes dissolve and keep in solution. A complex here has one central atom, and is given in its lowest form found, with whatever number of bound waters that has. Ions and ligands are crossed to fill series, so many of these species would really precipitate, polymerise or react further, or form too slowly to be seen, and none of that is considered.", "series": ["Exchange of hydroxide, oxide or water for H₂O₂, to give M(III) with 1 × peroxide, at a net charge of −1", "Exchange of hydroxide, oxide or water for L, with a charge of 0, to give B(III) with 1 × L, at a net charge of −1", "Exchange of hydroxide, oxide or water for H₂O₂, to give B(III) with n × peroxide, at a net charge of −1", "Exchange of hydroxide, oxide or water for H₂O₂, to give B(III) with 1 × peroxide, at a net charge of q"], "method": {"solvent": "There are two models of the water, both inside a continuum. The fuller one gives each solute 12 explicit outer waters, beyond any that are bound to its centre. The other has no outer waters. The continuum has no hydrogen bonds, and hydrates small or highly charged ions too weakly, so without outer waters a reaction that neutralises charge is often too favourable by many powers of ten.", "structures": "The learned potential OrbMol-v2, with a cheap continuum and corrections from DFT, searched the number of bound waters, the donors, the protons' places, the shape and the conformation. The lowest forms were then relaxed in B3LYP-D4 by PySCF, in C-PCM water with SMD's radii, with def2-SVP on H to F, def2-TZVP on heavier atoms (less the main groups' f functions), and diffuse functions on N, chalcogens and halogens. They were ranked by their free energy in ωB97M-V, the main method, less 8 kJ/mol for each bound water, which is our estimate of its gain from outer waters. The lowest was given outer waters, as were any close second and any likely form with one or two more bound waters, which may last only among outer ones. The lowest of those was then taken, by that method and the potential's vibrations, or by DFT's own where those were in doubt. It's used in every method. The model with no outer waters uses the form from which that cluster was begun, which needn't be its own lowest. Except under its clusters, a species is described below as it is with no outer waters.", "outer_waters": "The learned potential searched about 250 arrangements of the outer waters on that form, and B3LYP-D4 relaxed the whole of the likeliest cluster in which the solute keeps its protons and ligands. Its vibrations are from one-sided differences of DFT's forces, less the potential's estimate of their anharmonic error. A solute X has the chemical potential of X(H₂O)₁₂, less that of (H₂O)₁₂ at a twelfth of the liquid's concentration. One minimum so stands for the liquid's many arrangements. Bound waters may come off as it relaxes, which leaves more than 12 outer ones, and those further ones are subtracted at water's own chemical potential. The solute's conformation isn't searched again among the waters, so it may keep an inner hydrogen bond that they would really open. A free ligand, or an ion with only water's ligands, usually has the mean of two or three independent searches. Any CCSD(T) value with outer waters is ωB97M-V's, plus what CCSD(T) changes in the reaction without them, in which each proton is for this counted as H₃O⁺ less H₂O. There is none if a species has another form among the waters.", "free_energies": "All methods share the terms for nuclear motion: a rigid rotor with B3LYP-D4's unscaled harmonic vibrations, from differences of its forces, with Grimme's free-rotor entropy for modes under about 100 cm⁻¹. Small imaginary wavenumbers, which waters' nearly free turns often give, count as real. The terms include the spin's multiplicity and the symmetry number, which for a complex and its clusters is that of its donors on the nearest ideal polyhedron, halved if it's chiral and its ligand isn't. A linear complex has the whole molecule's, if that is larger. Other forms, conformers and orbital degeneracy aren't counted. Solutes are at 1 mol/L, and water is the pure liquid.", "energies": "Final energies are single points by PySCF, in the def2-TZVPD basis with density fitting, in SMD's continuum of water at 25 °C, with SMD18's radii for Br and I and at least 2 Å for each metal. Elements past Kr have def2's scalar-relativistic core potentials, and there is no other relativity, no spin–orbit coupling and no counterpoise correction. The second continuum is C-PCM, with 1.2 times the van der Waals radii (1.32 Å for H, and at least 2.4 Å for metals) and no surface tensions. The values in a vacuum are on the same structures. There most ions with two or more negative charges don't bind their last electrons, which only the basis holds in. CCSD(T) is a composite estimate of its basis limit in a vacuum, with ωB97M-V's solvation energy added: Hartree–Fock in quadruple zeta, MP2's correlation extrapolated from triple and quadruple zeta (both by PySCF), and Psi4's DLPNO-CCSD(T) less its local MP2 in triple zeta, with its normal cut-offs, but for a tight one on pairs and looser ones on triples. The bases are jun-cc-pV(n+d)Z for H, B to F and Al to Cl, cc-pwCVnZ for the d block, and aug-cc-pwCVnZ less its highest diffuse shell for the heavier p block, with core potentials from Cu on. The d block's outer cores and the heavier p block's d shells are correlated, and other cores are frozen. On 14 small reactions of ours, the local approximation was 0.014 eV (0.6% of their mean size) from canonical CCSD(T) on average, and at most 0.04 eV (3%), and bound every complex a little too weakly.", "water": "With outer waters, a water molecule's chemical potential is the step from (H₂O)₁₂ to (H₂O)₁₃, by the means of about 16 searches of each. Without them, it's that of one molecule in the continuum, at 55.34 mol/L.", "properties": "Charges, spins and Wiberg's bond orders are of ωB97M-V's orbitals in SMD, in intrinsic atomic orbitals that are built on the free atoms' Hartree–Fock orbitals. The frontier levels are that calculation's too, where the lowest empty one is often a diffuse state, and the dipole is about the centre of mass.", "tests": "Of 464 species that were searched again with twice the starts, 13 came out over 14 kJ/mol lower with outer waters, which is 2.5 powers of ten in a constant, and 13 as much higher. The largest fall was 25 kJ/mol. Of 925 searches of outer waters on ions that had several, 1 ended over 25 kJ/mol above their middle one, or the lower of two. Such a stray is left out, but wouldn't be noticed in a complex with a ligand, which nearly always has only one. In 189 reactions with no outer waters, ωB97M-V/def2-QZVPPD was 2.9 kJ/mol from the main method on average (4.2% of their free energies' mean size). In 189 reactions with no outer waters, ωB97M-V by Psi4 was 0.9 kJ/mol from the main method on average (1.3% of their free energies' mean size).", "runs": "The runs below include those on rival forms, whose warnings needn't apply to the forms that are used."}, "results": [{"model": "with 12 outer waters", "equation": "[B(OH)₄]⁻ + H₂O₂ ⇌ [B(HO₂)(OH)₃]⁻ + H₂O", "known_error": "We found too few measured constants of this sort to check it. As a rough guide, this is the check of our binding constants. Against 553 binding constants that were measured, or follow from measured constants, ωB97M-V's values with 12 outer waters were 2.5 powers of ten off on average (50% of their mean size), with a mean error of +1.8.", "scatter": "Independent searches of one solute's outer waters scatter by about 6 kJ/mol, which here is a standard deviation of about 1.3 in the value.", "log₁₀ K of exchange": {"ωB97M-V": 0.5, "PBE0-D3(BJ)": 0.4, "r²SCAN-D4": 0.2, "CCSD(T)": 0.8}, "agreement": "The 4 methods agree in sign, and span 0.6. They share the structures and the model of the water, whose errors aren't in that spread."}, {"model": "with no outer waters", "equation": "[B(OH)₄]⁻ + H₂O₂ ⇌ [B(HO₂)(OH)₃]⁻ + H₂O", "known_error": "We found too few measured constants of this sort to check it. As a rough guide, this is the check of our binding constants. Against 553 binding constants that were measured, or follow from measured constants, ωB97M-V's values with no outer waters were 9.3 powers of ten off on average (185% of their mean size), with a mean error of +9.3.", "log₁₀ K of exchange": {"ωB97M-V": 3.1, "PBE0-D3(BJ)": 2.9, "r²SCAN-D4": 3.8, "LC-ωPBE-D3(BJ)": 2.7, "CCSD(T)": 3.4}, "agreement": "The 5 methods agree in sign, and span 1.1, or 35% of ωB97M-V's value. They share the structures and the model of the water, whose errors aren't in that spread.", "in_another_continuum": {"ωB97M-V in C-PCM": 3.7}}], "free_energy's_parts_kJ_per_mol": {"ωB97M-V energy in a vacuum": -36.6, "ωB97M-V SMD solvation": 12.9, "B3LYP-D4 nuclear motion, with spin and symmetry": 6.1, "total with no outer waters": -17.6, "ωB97M-V change to the model with outer waters": 14.6, "total with 12 outer waters": -2.9}, "species": [{"species": "[B(OH)₄]⁻", "spin": "singlet", "coordination_number": 4, "shape": "tetrahedral", "bonds_to_the_centre": [{"donor": "OH", "B3LYP-D4_lengths_Å": [1.48, 1.48, 1.48, 1.48], "ωB97M-V_bond_orders": [0.77, 0.77, 0.77, 0.77]}], "ωB97M-V_charges_e": {"B": 0.91, "OH, on average": -0.48}, "most_positive_proton": {"on": "O", "ωB97M-V_charge_e": 0.384, "B3LYP-D4_bond_length_Å": 0.967}, "ωB97M-V_levels_eV": {"highest filled": -10.084, "lowest empty": 0.796}, "ωB97M-V_dipole_D": 0.01, "ωB97M-V_SMD_solvation_energy_kJ_per_mol": -315.7, "CCSD_T1_diagnostic": 0.0123, "B3LYP-D4_zero_point_energy_kJ_per_mol": 156.0, "B3LYP-D4_symmetric_stretch_of_the_bonds_to_the_centre_cm⁻¹": 734, "symmetry_number": 12, "searched": {"relaxations by the learned potential": 264, "constitutions ranked by DFT": 6, "forms that DFT began to relax": 6}, "other_forms": [{"form": "[BO(OH)₂]⁻", "spin": "singlet", "shape": "trigonal planar", "donors": {"O": 1, "OH": 2}, "free_energy_above_it_with_no_outer_waters_kJ_per_mol": {"ωB97M-V": 9.2, "PBE0-D3(BJ)": 8.3, "r²SCAN-D4": 9.7, "LC-ωPBE-D3(BJ)": 10.6}}], "its_clusters_with_outer_waters": [{"hydrogen_bonds_given_to_the_outer_waters": 3, "hydrogen_bonds_taken_from_them": 6, "ωB97M-V_charge_on_them_e": -0.33, "B3LYP-D4_bonds_to_the_centre_Å": {"OH": [1.469, 1.471, 1.481, 1.496]}, "ωB97M-V_chemical_potential_less_that_with_no_outer_waters_kJ_per_mol": -11.4}, {"hydrogen_bonds_given_to_the_outer_waters": 3, "hydrogen_bonds_taken_from_them": 7, "ωB97M-V_charge_on_them_e": -0.38, "B3LYP-D4_bonds_to_the_centre_Å": {"OH": [1.473, 1.48, 1.481, 1.485]}, "ωB97M-V_chemical_potential_less_that_with_no_outer_waters_kJ_per_mol": -9.9}, {"hydrogen_bonds_given_to_the_outer_waters": 4, "hydrogen_bonds_taken_from_them": 7, "ωB97M-V_charge_on_them_e": -0.36, "B3LYP-D4_bonds_to_the_centre_Å": {"OH": [1.469, 1.482, 1.483, 1.484]}, "ωB97M-V_chemical_potential_less_that_with_no_outer_waters_kJ_per_mol": -12.1}]}, {"species": "H₂O₂", "spin": "singlet", "the_ligands'_movable_protons_are_on": {"O": 2}, "most_positive_proton": {"on": "O", "ωB97M-V_charge_e": 0.427, "B3LYP-D4_bond_length_Å": 0.975}, "ωB97M-V_most_negative_donor's_charge_e": -0.43, "ωB97M-V_levels_eV": {"highest filled": -11.226, "lowest empty": 1.436}, "ωB97M-V_dipole_D": 2.77, "ωB97M-V_SMD_solvation_energy_kJ_per_mol": -37.8, "CCSD_T1_diagnostic": 0.012, "B3LYP-D4_zero_point_energy_kJ_per_mol": 68.7, "symmetry_number": 2, "searched": {"relaxations by the learned potential": 88, "constitutions ranked by DFT": 1, "forms that DFT began to relax": 1}, "its_clusters_with_outer_waters": [{"hydrogen_bonds_given_to_the_outer_waters": 2, "hydrogen_bonds_taken_from_them": 3, "ωB97M-V_charge_on_them_e": 0.06, "ωB97M-V_chemical_potential_less_that_with_no_outer_waters_kJ_per_mol": 17.4}, {"hydrogen_bonds_given_to_the_outer_waters": 2, "hydrogen_bonds_taken_from_them": 3, "ωB97M-V_charge_on_them_e": 0.05, "ωB97M-V_chemical_potential_less_that_with_no_outer_waters_kJ_per_mol": 14.0}, {"hydrogen_bonds_given_to_the_outer_waters": 2, "hydrogen_bonds_taken_from_them": 3, "ωB97M-V_charge_on_them_e": 0.04, "ωB97M-V_chemical_potential_less_that_with_no_outer_waters_kJ_per_mol": 11.1}]}, {"species": "[B(HO₂)(OH)₃]⁻", "spin": "singlet", "coordination_number": 4, "shape": "tetrahedral", "bonds_to_the_centre": [{"donor": "O of HO₂", "B3LYP-D4_lengths_Å": [1.526], "ωB97M-V_bond_orders": [0.65]}, {"donor": "OH", "B3LYP-D4_lengths_Å": [1.458, 1.46, 1.465], "ωB97M-V_bond_orders": [0.8, 0.8, 0.79]}], "ωB97M-V_charges_e": {"B": 0.9, "HO₂": -0.55, "OH, on average": -0.45}, "the_ligands'_movable_protons_are_on": {"O": 1}, "most_positive_proton": {"on": "O", "ωB97M-V_charge_e": 0.405, "B3LYP-D4_bond_length_Å": 0.975}, "ωB97M-V_levels_eV": {"highest filled": -9.76, "lowest empty": 0.831}, "ωB97M-V_dipole_D": 3.28, "ωB97M-V_SMD_solvation_energy_kJ_per_mol": -309.8, "CCSD_T1_diagnostic": 0.0131, "B3LYP-D4_zero_point_energy_kJ_per_mol": 164.7, "symmetry_number": 3, "searched": {"relaxations by the learned potential": 396, "constitutions ranked by DFT": 23, "forms that DFT began to relax": 6}, "other_forms": [{"form": "[B(O₂)(OH)₂]⁻", "spin": "singlet", "shape": "tetrahedral", "donors": {"O of O₂": 2, "OH": 2}, "free_energy_above_it_with_no_outer_waters_kJ_per_mol": {"ωB97M-V": 15.4, "PBE0-D3(BJ)": 13.5, "r²SCAN-D4": 14.8, "LC-ωPBE-D3(BJ)": 15.2}}, {"form": "[BO(HO₂)(OH)]⁻", "spin": "singlet", "shape": "trigonal planar", "donors": {"O of HO₂": 1, "O": 1, "OH": 1}, "the_ligands'_movable_protons_are_on": {"O": 1}, "free_energy_above_it_with_no_outer_waters_kJ_per_mol": {"ωB97M-V": 18.9, "PBE0-D3(BJ)": 15.6, "r²SCAN-D4": 18.1, "LC-ωPBE-D3(BJ)": 18.3}}], "B3LYP-D4_harmonic_wavenumbers_cm⁻¹": "47 138 187 246 264 304 367 392 464 487 564 728 810 902 917 938 1028 1126 1144 1320 3708 3817 3818 3819", "B3LYP-D4_atoms_Å": "B 0.000 0.000 0.000; O 0.085 0.083 -1.522; O 1.241 0.876 -1.910; O 1.172 -0.706 0.524; O -0.085 1.329 0.598; O -1.219 -0.762 0.239; H 0.676 1.867 0.336; H 1.257 -1.578 0.115; H -1.999 -0.265 -0.044; H 1.988 0.280 -1.717", "its_clusters_with_outer_waters": [{"hydrogen_bonds_given_to_the_outer_waters": 3, "hydrogen_bonds_taken_from_them": 6, "ωB97M-V_charge_on_them_e": -0.22, "B3LYP-D4_bonds_to_the_centre_Å": {"O of HO₂": [1.531], "OH": [1.448, 1.461, 1.476]}, "ωB97M-V_chemical_potential_less_that_with_no_outer_waters_kJ_per_mol": 8.6}], "the_first_cluster's_B3LYP-D4_atoms_Å": "B 0.000 0.000 0.000; O -0.323 0.161 -1.488; O 0.338 1.292 -2.109; O 1.254 -0.761 0.162; O 0.134 1.313 0.627; O -1.113 -0.759 0.532; H 0.385 1.977 -0.032; H 1.179 -1.672 -0.191; H -1.955 -0.279 0.376; H 1.316 1.123 -1.977; O 3.806 2.436 0.519; H 4.725 2.262 0.774; H 3.262 2.124 1.287; O -0.878 -3.282 1.362; H -1.685 -3.774 1.077; H -1.029 -2.342 1.065; O 0.956 -3.483 -0.615; H 0.330 -3.587 0.149; H 1.668 -4.126 -0.482; O 2.095 1.592 2.501; H 1.340 1.516 1.861; H 2.262 0.654 2.744; O 2.299 -1.211 2.640; H 1.914 -1.082 1.736; H 1.625 -1.749 3.113; O -3.036 -2.934 -1.952; H -2.110 -2.713 -2.241; H -3.461 -3.317 -2.733; O 2.890 0.669 -1.446; H 2.439 0.034 -0.833; H 3.260 1.346 -0.832; O 0.323 -2.872 3.782; H -0.299 -2.401 4.356; H -0.191 -3.075 2.961; O -2.029 2.777 -1.633; H -1.127 2.430 -1.793; H -1.895 3.602 -1.143; O -0.485 -2.292 -2.680; H 0.070 -2.811 -2.059; H -0.391 -1.364 -2.352; O -3.118 -4.490 0.292; H -3.101 -3.982 -0.560; H -2.963 -5.413 0.038; O -3.349 0.817 -0.130; H -3.755 1.261 0.630; H -2.896 1.538 -0.630"}], "run_times": ["a search by a learned potential (OrbMol-v2, with a cheap continuum), with single points by B3LYP-D4 in C-PCM water in PySCF, 4 runs (3 to 13 atoms): 18 to 78 s each on 8 vCPUs (AMD EPYC, Intel Xeon).", "relaxation of the likeliest forms by B3LYP-D4 in C-PCM water, in PySCF, 4 runs (3 to 10 atoms): 17 to 141 s each on 4 vCPUs (AMD EPYC, Intel Xeon).", "a search by a learned potential (OrbMol-v2, with a cheap continuum), with single points and forces by B3LYP-D4 in C-PCM water in PySCF, 3 runs (9 to 10 atoms): 67 to 88 s each on 8 vCPUs (AMD EPYC, Intel Xeon).", "vibrations by B3LYP-D4 in C-PCM water, in PySCF, 7 runs (3 to 10 atoms): 5 to 171 s each on 4 vCPUs (AMD EPYC, Intel Xeon).", "def2-TZVPD single points in PySCF, in four functionals in SMD water, and in ωB97M-V also in C-PCM and a vacuum, 10 runs (3 to 10 atoms): 11 to 164 s each on 4 vCPUs (AMD EPYC, Intel Xeon).", "a search of outer waters by a learned potential (OrbMol-v2, with a cheap continuum), 7 runs (40 to 46 atoms): 629 to 912 s each on 32 vCPUs (AMD EPYC).", "relaxation with outer waters by B3LYP-D4 in C-PCM water, in PySCF, 7 runs (40 to 46 atoms): 251 to 628 s each on 16 vCPUs (AMD EPYC, Intel Xeon).", "vibrations with outer waters by B3LYP-D4 in C-PCM water, in PySCF, 7 runs (40 to 46 atoms): 796 to 1,864 s each on 32 vCPUs (AMD EPYC, Intel Xeon).", "def2-TZVPD single points in PySCF, in three functionals in SMD water, 4 runs (45 to 46 atoms): 496 to 740 s each on 16 vCPUs (AMD EPYC, Intel Xeon).", "def2-TZVPD single points in PySCF, in three functionals in SMD water, 3 runs (40 atoms): 822 to 1,223 s each on 8 vCPUs (AMD EPYC)."]}